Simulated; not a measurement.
{"title": "Selective deposition: binding and first reactions of Hf(OtBu)₄ [tetrakis(tert-butoxo)hafnium] on TiN(111), with a full layer of NH in the places of the next N", "notation": "A star marks what is bound to the surface. OtBu is tert-butoxo.", "series": [{"series": "Selective deposition: Hf(OtBu)₄ [tetrakis(tert-butoxo)hafnium] on each surface", "what_changes": "the surface"}, {"series": "Selective deposition: each precursor on TiN(111), with a full layer of NH in the places of the next N", "what_changes": "the precursor"}], "method": {"slab": "The slab was cut from the bulk crystal, with 7 atomic layers, of which 4 are Ti. The lowest 3 are held at the bulk's places. A held layer of O covers its back. Its pattern was then repeated in a wider cell. For this record DFT relaxed all but the 76 held atoms of the slab's 190 (Ti₇₆N₇₆H₁₉O₁₉), in a periodic cell of 13.02 by 13.02 Å at 120° (1.47 nm²) that is 32.5 Å high.", "dft": "Plane-wave PAW DFT, with a cutoff of 540 eV (around which the plane waves fade out), a 3×3 mesh of k-points shifted from Γ by 0.5 and 0.5 of a step, Gaussian smearing of 0.2 eV and a dipole correction. Each gas is one molecule in a box, at the same cutoff. Structures were converged on r²SCAN+rVV10's own forces, to 0.03 eV/Å unless a doubt says otherwise, by our optimiser, in which a learned potential only chooses the next point. Each energy is then a single point with a search for lower electronic states, magnetic ones included. The values in optB88-vdW, rev-vdW-DF2 and RPBE are such single points on r²SCAN+rVV10's structures, and not those methods' own minima or saddles. RPBE has no dispersion term, so can put a state that dispersion binds, as it does a large adsorbed molecule, far too high.", "search_for_poses": "Poses of the whole molecule were proposed by the learned potential PET-MAD-S 1.6.0 and another learned potential, from 240 starts and by brief heating. DFT relaxed 6 of the lowest. The bound state is the lowest that stayed whole, of those and of the reactions' own starts, and a lower one may exist.", "search_for_reactions": "The sorts of reaction were chosen by rule, from the molecule's groups and the face's sites. Each was searched with the potential PET-MAD (PET-MAD-S 1.6, learned from r²SCAN without spin), with D3(BJ) added, from many docked starts at a few sites of each kind and from the lowest poses, by climbing from half-made bonds and by driving them. DFT followed the likeliest paths of the likeliest sorts, going by their tops and by how firmly their products are held. A product is its own path's, and a lower one may lie at another site. A saddle has a negative curvature in DFT, and was followed down on both sides. No barrier was searched for between the gas, the bound state and a path's own start. A lower path, or another reaction altogether, may exist.", "warnings": "The optimiser's points go through the program's interface for dynamics, which can warn of a trajectory's energy whenever the search jumps to an unrelated structure. A real change of electronic state at a given structure shows against its single point, and is then listed as a doubt.", "states": "All of these are r²SCAN+rVV10's, unless a key names another method. An atom's number is its place in the cell, and a bonded neighbour is any atom within about 1.3 times the sum of the covalent radii, which at a saddle can be a mere contact. Energies count from the surface before the step, with any arriving gas far away. An imaginary wavenumber is from DFT's curvature along a direction that the optimiser's model gave, so its size is a lower limit. Where a molecule has no bound empty level, its LUMO is a state of its box. The dipole is the whole cell's, and is positive where its positive end is on top. Lists of vibrations hold the other atoms still, and so can give a smaller imaginary one. Positions are those of the molecule and the atoms that hold it, with the vacuum along +z."}, "known_errors": ["This method's transition states missed our check against measurements: r²SCAN+rVV10 put 18 of 19, mostly of small molecules on silicon and metals, lower against the gas than experiments do, and was off by 0.38 eV on average (76% of their mean size, or 3.7 decades in a rate at 250 °C), and rev-vdW-DF2 by 0.30 eV (59%). A second check judged r²SCAN+rVV10's mean errors by pass marks that we fixed beforehand. Its measurements are mostly of small molecules, and its desorptions mostly of weakly bound ones, near 200 K. The 55 free-energy barriers to desorption from metals were 22% off, mostly too high, which passes, but is no better than guessing one value for all (rev-vdW-DF2 was 30% off, mostly too low, and misses). Without Au and Ag r²SCAN+rVV10's error is 32%, which would miss. The 31 on bare oxides and graphite were 18% off, which passes (rev-vdW-DF2 was 29% off, and misses). The 20 prefactors of desorption were 1.5 decades off, mostly too high, which only just passes, but is no better than guessing one value for all. The 16 free-energy barriers to a first reaction on metals were 26% off, mostly too low, which misses (rev-vdW-DF2 was 26% off, mostly too low, and misses). The 14 free-energy barriers to a layer's decomposition on metals were 51% off, mostly too high, which misses, and is no better than guessing one value for all (rev-vdW-DF2 was 50% off, and misses). The worst was four times too high, in a perfect layer that left its fragments no free site, and 3 more layers gave no value. The 10 chances that a precursor reacts at a collision were 4.2 decades off, too high in 8, which misses, and is no better than guessing one value for all (rev-vdW-DF2 was 4.0 decades off, too high in 8, and misses). About half of those references are our estimates from the dose that saturates a face, whereas the calculation is for its best site. The 12 chances that H₂ or CH₄ reacts at a collision with a metal were 1.6 decades off, too high in 12, which passes (rev-vdW-DF2 was 1.0 decades off, too high in 10, and passes). The 43 full layers' densities were 27% off, which misses. On metals the outcome was right for 42 of 43 molecules that react on heating, and 18 of 27 that leave whole, which misses. Another 5 of its slowest cases hadn't ended. No rate was checked for a precursor of Mo, Ru or Hf, on a native oxide, or for any precursor on a layer.", "In r²SCAN+rVV10, 39 bound states moved by 0.02 eV on average (1% of the binding), and by 0.2 eV at most. The tops of 34 fastest reactions moved by 0.11 eV (11% of the barrier): four were lower by 0.1 to 0.5 eV, and three were higher, the worst by 0.8 and 1.2 eV. Once a slower reaction's top fell by 0.5 eV, which made it the fastest. Both searches share their potentials and their rules for sites, so they can miss the same path.", "Outside the rates, energies are electronic ones, extrapolated to no smearing, with no zero-point, thermal or entropy terms and no spin–orbit coupling. They hold for this slab and coverage, and the slab's size wasn't varied for this case.", "The face is one ideal slab, without steps, defects or impurities other than any that its description names, and it carries one such molecule in each cell.", "These are calculated steps on ideal slabs, and no forecast of whether or where a film grows, even where the methods agree. A rule that we built on such steps called 22 of 50 published cases of selective deposition rightly (44%), where always saying “no selectivity” gets 25."], "doubts": ["The full, ordered layer is an idealised ending."], "binding": {"value": {"quantity": "adsorption energy, which is negative where it binds. With its sign turned it's the barrier to desorption, if none lies in the way of adsorption", "eV": {"r²SCAN+rVV10": -1.06, "optB88-vdW": -1.28, "rev-vdW-DF2": -0.87, "RPBE": 0.86}, "agreement": "The slab's 3 methods with dispersion agree on the sign, and span 0.41 eV, or 39% of r²SCAN+rVV10's value. RPBE, without dispersion, has the opposite sign to r²SCAN+rVV10."}, "relaxed_poses_above_the_lowest_in_r²SCAN+rVV10_eV": "0.00, 0.01, 0.02, 0.02, 0.03, 0.03. These are the relaxations' own energies, before any search for a lower magnetic state.", "held_by": "no bond or hydrogen bond, going by distances", "shortest_distances_Å": {"its H to the face's H": 2.01}, "states": {"the surface alone": {"bonded_neighbours_Å": {"H155": "N136 1.01", "H160": "N141 1.01"}, "bader_charges_e": {"H155": 0.35, "H160": 0.35}, "work_function_eV": 2.49, "dipole_e_Å": 2.78}, "the free molecule": {"bonded_neighbours_Å": {"Hf191": "O196 1.92, O238 1.92, O210 1.92, O224 1.92", "H225": "C220 1.09", "H247": "C237 1.09"}, "bader_charges_e": {"Hf191": 2.64, "H225": -0.02, "H247": -0.01}, "homo_lumo_gap_eV": {"r²SCAN+rVV10": 5.77}}, "the bound molecule": {"bonded_neighbours_Å": {"H155": "N136 1.01", "H160": "N141 1.01", "Hf191": "O196 1.91, O238 1.93, O224 1.93, O210 1.93", "H225": "C220 1.09", "H247": "C237 1.09"}, "bader_charges_e": {"H155": 0.36, "H160": 0.36, "Hf191": 2.63, "H225": 0.01, "H247": 0.01, "sum over the atoms from the gas": -0.01}, "work_function_eV": 2.21, "dipole_e_Å": 3.01}}, "vibrations": {"method": "r²SCAN+rVV10, harmonic, with imaginary wavenumbers written as negative", "moving_atoms": "C16H36HfO4", "zero_point_energy_less_the_reactants_eV": 0.04, "wavenumbers_per_cm": [3109, 3108, 3108, 3106, 3105, 3105, 3104, 3102, 3101, 3101, 3100, 3099, 3097, 3097, 3096, 3092, 3092, 3092, 3084, 3084, 3084, 3079, 3079, 3079, 3027, 3020, 3020, 3015, 3015, 3015, 3009, 3009, 3009, 3004, 3004, 3004, 1510, 1508, 1508, 1508, 1491, 1491, 1489, 1489, 1488, 1487, 1484, 1484, 1477, 1477, 1475, 1475, 1474, 1472, 1469, 1469, 1461, 1458, 1458, 1457, 1404, 1404, 1402, 1402, 1377, 1377, 1377, 1376, 1376, 1372, 1372, 1372, 1254, 1254, 1254, 1251, 1251, 1250, 1249, 1249, 1235, 1198, 1193, 1193, 1076, 1044, 1044, 1044, 1042, 1042, 1042, 1042, 1041, 1032, 1012, 1011, 955, 954, 954, 949, 911, 911, 911, 910, 910, 909, 909, 908, 796, 794, 792, 792, 541, 539, 538, 527, 483, 482, 475, 475, 474, 465, 464, 464, 363, 362, 361, 353, 353, 346, 344, 344, 308, 306, 305, 297, 296, 294, 279, 278, 274, 273, 270, 244, 238, 236, 236, 210, 160, 160, 127, 125, 122, 80, 79, 79, 75, 73, 72, 52, 49, 47, 37, 35, 31, 28, 27, 21, 12, 11, -11]}, "positions_Å": "N136 -3.42 7.11 15.36; N141 2.06 4.75 15.36; H155 -3.38 7.02 16.37; H160 2.12 4.83 16.37; Hf191 0.02 7.56 19.87; C192 1.12 6.64 23.67; C193 0.01 7.57 23.19; C194 0.25 8.99 23.67; C195 -1.35 7.06 23.66; O196 0.02 7.57 21.77; H197 1.16 6.61 24.76; H198 0.96 5.63 23.30; H199 2.09 6.99 23.31; H200 1.22 9.35 23.31; H201 0.25 9.04 24.76; H202 -0.53 9.65 23.29; H203 -2.14 7.72 23.29; H204 -1.40 7.04 24.75; H205 -1.53 6.06 23.29; C206 3.82 7.93 18.58; C207 2.94 8.92 19.34; C208 3.03 10.31 18.73; C209 3.33 8.96 20.82; O210 1.60 8.48 19.24; H211 3.49 7.87 17.54; H212 4.87 8.24 18.60; H213 3.74 6.94 19.03; H214 4.05 10.70 18.80; H215 2.75 10.28 17.67; H216 2.36 11.00 19.25; H217 2.68 9.66 21.36; H218 3.23 7.97 21.26; H219 4.36 9.29 20.94; C220 0.86 3.55 18.73; C221 -0.29 4.35 19.35; C222 -1.59 4.11 18.59; C223 -0.44 3.98 20.83; O224 0.03 5.73 19.26; H225 0.97 3.82 17.67; H226 1.79 3.77 19.24; H227 0.67 2.48 18.79; H228 -1.47 4.40 17.55; H229 -2.39 4.70 19.03; H230 -1.88 3.05 18.63; H231 -0.69 2.93 20.94; H232 0.49 4.19 21.36; H233 -1.24 4.58 21.28; C234 -2.88 9.73 20.81; C235 -2.65 9.39 19.35; C236 -2.25 10.64 18.56; C237 -3.89 8.74 18.74; O238 -1.58 8.47 19.25; H239 -3.69 10.45 20.93; H240 -3.15 8.82 21.37; H241 -1.97 10.14 21.26; H242 -3.06 11.38 18.57; H243 -2.03 10.38 17.53; H244 -1.36 11.10 19.01; H245 -4.74 9.42 18.79; H246 -4.14 7.83 19.28; H247 -3.71 8.50 17.69"}, "reactions": [{"sort": "exchange of its OtBu with the face's N–H", "equation": "N–H* + Hf(OtBu)₄ → N–Hf(OtBu)₃* + tBuOH", "reacting_bonds": {"where_the_path's_search_began": "at an NH bonded to three Ti, with the proton of a neighbour, an NH bonded to three Ti", "bonds_to_form": ["H154–O210", "Hf191–N134"], "bonds_to_break": ["N135–H154"], "bonds_free_to_break_or_stay": ["Hf191–O210"]}, "outcome": "One saddle was found on the path. The product has a lower form, which DFT relaxed from another start, and the way to it wasn't calculated.", "doubts": ["Some of these results are doubtful; see the notes after them."], "values": [{"quantity": "barrier, from the bound molecule to the highest saddle", "eV": {"r²SCAN+rVV10": 0.81, "optB88-vdW": 0.83, "rev-vdW-DF2": 0.92, "RPBE": 1.95}, "agreement": "The slab's 3 methods with dispersion span 0.11 eV, or 14% of r²SCAN+rVV10's value."}, {"quantity": "energy of the highest saddle, from the reactants apart", "eV": {"r²SCAN+rVV10": -0.25, "optB88-vdW": -0.45, "rev-vdW-DF2": 0.05, "RPBE": 2.81}, "agreement": "The slab's 3 methods with dispersion disagree on the sign, and span 0.50 eV, or 200% of r²SCAN+rVV10's value. RPBE, without dispersion, has the opposite sign to r²SCAN+rVV10."}, {"quantity": "energy of the path's last minimum, from the reactants apart. It lies near or above the products apart, and no barrier between the two is known", "eV": {"r²SCAN+rVV10": -0.68, "optB88-vdW": -0.83, "rev-vdW-DF2": -0.31, "RPBE": 3.17}, "agreement": "The slab's 3 methods with dispersion agree on the sign, and span 0.52 eV, or 76% of r²SCAN+rVV10's value. RPBE, without dispersion, has the opposite sign to r²SCAN+rVV10."}, {"quantity": "reaction energy with the by-product in the gas, from the reactants apart", "eV": {"r²SCAN+rVV10": -0.7, "optB88-vdW": -0.67, "rev-vdW-DF2": -0.37, "RPBE": 1.85}, "agreement": "The slab's 3 methods with dispersion agree on the sign, and span 0.33 eV, or 47% of r²SCAN+rVV10's value. RPBE, without dispersion, has the opposite sign to r²SCAN+rVV10."}, {"quantity": "the same, with the product in its settled form", "eV": {"r²SCAN+rVV10": -1.18, "optB88-vdW": -1.15, "rev-vdW-DF2": -0.85, "RPBE": 1.39}, "agreement": "The slab's 3 methods with dispersion agree on the sign, and span 0.33 eV, or 28% of r²SCAN+rVV10's value. RPBE, without dispersion, has the opposite sign to r²SCAN+rVV10."}], "notes": ["Where two minima follow each other on the path, the saddle between them wasn't located. They can differ in conformation or in bonding."], "states": [{"state": "the path's start", "is": "a minimum", "energy_eV": -0.93, "lengths_Å": {"H154–O210": 4.18, "Hf191–N134": 5.25, "N135–H154": 1.01, "Hf191–O210": 1.93}, "bonded_neighbours_Å": {"N134": "H153 1.02, Ti116 2.03, Ti117 2.03, Ti115 2.04", "N135": "H154 1.01, Ti116 2.02, Ti119 2.03, Ti132 2.03", "H154": "N135 1.01", "Hf191": "O238 1.92, O196 1.92, O210 1.93, O224 1.94", "O210": "C207 1.42, Hf191 1.93"}, "bader_charges_e": {"N134": -1.45, "N135": -1.45, "H154": 0.36, "Hf191": 2.63, "O210": -1.25, "sum over the atoms from the gas": -0.01}, "work_function_eV": 2.28, "dipole_e_Å": 2.96}, {"state": "the saddle", "is": "a saddle", "energy_eV": -0.25, "lengths_Å": {"H154–O210": 2.03, "Hf191–N134": 3.07, "N135–H154": 1.02, "Hf191–O210": 2.02}, "angles_deg": {"N135–H154–O210": 160, "Hf191–O210–H154": 138, "O210–Hf191–N134": 69}, "imaginary_wavenumber_per_cm": 46, "bonded_neighbours_Å": {"N134": "H153 1.02, Ti115 2.04, Ti117 2.06, Ti116 2.19", "N135": "H154 1.02, Ti132 2.00, Ti119 2.02, Ti116 2.04", "H154": "N135 1.02", "Hf191": "O238 1.91, O196 1.93, O224 2.00, O210 2.02", "O210": "C207 1.44, Hf191 2.02"}, "bader_charges_e": {"N134": -1.53, "N135": -1.48, "H154": 0.41, "Hf191": 2.66, "O210": -1.24}, "work_function_eV": 2.58, "dipole_e_Å": 2.71}, {"state": "intermediate 1", "is": "a minimum", "energy_eV": -1.07, "lengths_Å": {"H154–O210": 2.1, "Hf191–N134": 2.17, "N135–H154": 1.02, "Hf191–O210": 2.02}, "bonded_neighbours_Å": {"N134": "H153 1.04, Ti115 2.16, Ti117 2.17, Ti116 2.27, Hf191 2.17", "N135": "H154 1.02, Ti132 2.00, Ti119 2.01, Ti116 2.04", "H154": "N135 1.02", "Hf191": "O238 2.01, O224 2.02, O210 2.02, O196 2.03, N134 2.17, H153 2.30", "O210": "C207 1.41, Hf191 2.02"}, "bader_charges_e": {"N134": -1.59, "N135": -1.48, "H154": 0.42, "Hf191": 2.64, "O210": -1.25}, "work_function_eV": 3.3, "dipole_e_Å": 2.13, "other_bonds_since_the_reactants": "Ti116–H153 and H153–Hf191 formed"}, {"state": "the path's end", "is": "a minimum", "energy_eV": -0.68, "lengths_Å": {"H154–O210": 1.09, "Hf191–N134": 2.12, "N135–H154": 1.45, "Hf191–O210": 2.26}, "bonded_neighbours_Å": {"N134": "H153 1.04, Hf191 2.12, Ti115 2.20, Ti117 2.21, Ti116 2.27", "N135": "Ti132 1.94, Ti119 1.94, Ti116 1.98", "H154": "O210 1.09", "Hf191": "O196 1.97, O224 1.98, O238 1.99, O210 2.26, N134 2.12, H153 2.33", "O210": "H154 1.09, C207 1.45, Hf191 2.26"}, "bader_charges_e": {"N134": -1.61, "N135": -1.5, "H154": 0.6, "Hf191": 2.64, "O210": -1.21}, "work_function_eV": 2.71, "dipole_e_Å": 2.61, "other_bonds_since_the_reactants": "Ti116–H153 and H153–Hf191 formed"}, {"state": "the surface after the step", "is": "a minimum", "lengths_Å": {"Hf191–N134": 2.32}, "bonded_neighbours_Å": {"N134": "H153 1.02, Ti117 2.07, Ti115 2.09, Ti116 2.16, Hf191 2.32", "N135": "Ti119 1.90, Ti132 1.91, Ti116 1.93", "Hf191": "O196 1.98, O238 1.98, O224 1.98, N134 2.32, N146 2.32, N149 2.33"}, "bader_charges_e": {"N134": -1.58, "N135": -1.41, "Hf191": 2.63}, "work_function_eV": 3.05, "dipole_e_Å": 2.33, "other_bonds_since_the_reactants": "N146–Hf191 and N149–Hf191 formed"}, {"state": "the leaving gas", "is": "a molecule of C₄H₁₀O", "lengths_Å": {"H154–O210": 0.96}, "bonded_neighbours_Å": {"H154": "O210 0.96", "O210": "H154 0.96, C207 1.44"}, "bader_charges_e": {"H154": 0.55, "O210": -1.11}, "homo_lumo_gap_eV": {"r²SCAN+rVV10": 6.25}}, {"state": "the settled product", "bonded_neighbours_Å": {"N134": "H153 1.02, Ti117 2.06, Ti115 2.07, Ti116 2.15, Hf191 2.39", "N135": "H165 1.02, Ti119 2.03, Ti132 2.03, Ti116 2.04", "Hf191": "O224 1.97, O196 1.98, O238 2.01, N146 2.22, N149 2.38, N134 2.39"}, "bader_charges_e": {"N134": -1.56, "N135": -1.45, "Hf191": 2.63}, "work_function_eV": 3.1, "dipole_e_Å": 2.29}], "vibrations_at_its_top": {"method": "r²SCAN+rVV10, harmonic, with imaginary wavenumbers written as negative", "moving_atoms": "C16H39HfNO4", "zero_point_energy_less_the_reactants_eV": 0.08, "wavenumbers_per_cm": [3360, 3343, 3176, 3140, 3138, 3128, 3126, 3124, 3117, 3109, 3109, 3106, 3105, 3104, 3102, 3100, 3100, 3099, 3095, 3093, 3093, 3086, 3085, 3082, 3081, 3081, 3080, 3031, 3029, 3028, 3024, 3021, 3015, 3015, 3011, 3009, 3009, 3007, 3003, 1523, 1516, 1508, 1504, 1496, 1495, 1492, 1490, 1487, 1486, 1485, 1483, 1483, 1481, 1477, 1474, 1472, 1471, 1468, 1467, 1461, 1459, 1458, 1455, 1406, 1403, 1402, 1399, 1379, 1378, 1376, 1374, 1373, 1371, 1370, 1369, 1258, 1255, 1251, 1247, 1245, 1244, 1242, 1241, 1217, 1191, 1188, 1186, 1055, 1050, 1048, 1043, 1041, 1040, 1037, 1037, 1036, 1001, 958, 955, 948, 943, 943, 925, 911, 909, 907, 906, 906, 905, 904, 904, 852, 793, 791, 787, 782, 776, 739, 715, 657, 553, 534, 531, 528, 498, 485, 481, 479, 472, 466, 463, 462, 452, 446, 400, 397, 376, 371, 364, 357, 356, 348, 346, 345, 317, 310, 298, 293, 291, 282, 281, 278, 269, 267, 263, 252, 235, 231, 220, 218, 190, 172, 159, 146, 138, 128, 120, 120, 108, 102, 88, 83, 75, 60, 54, 52, 43, 39, 28, 26, 21, 14, -56]}, "positions_Å": {"the saddle": "Ti115 0.33 4.57 14.34; Ti116 0.02 7.53 14.21; Ti117 -2.39 5.73 14.34; Ti119 -2.74 8.71 14.27; Ti132 -0.35 10.47 14.31; N134 -0.70 5.91 15.49; N135 -1.02 8.89 15.32; H153 -0.56 6.63 16.20; H154 -1.04 8.65 16.31; Hf191 -0.95 5.59 18.53; C192 2.19 4.63 21.13; C193 1.86 5.83 20.25; C194 2.81 5.90 19.06; C195 1.97 7.10 21.10; O196 0.53 5.71 19.76; H197 3.20 4.73 21.53; H198 1.50 4.57 21.98; H199 2.13 3.70 20.57; H200 2.75 4.97 18.48; H201 3.84 6.03 19.38; H202 2.54 6.73 18.40; H203 1.77 7.99 20.51; H204 2.98 7.18 21.51; H205 1.27 7.06 21.93; C206 0.21 9.47 18.56; C207 -1.11 8.74 18.79; C208 -2.27 9.62 18.33; C209 -1.31 8.42 20.27; O210 -1.08 7.54 18.01; H211 0.30 9.72 17.51; H212 0.26 10.39 19.15; H213 1.05 8.83 18.83; H214 -2.37 10.49 18.98; H215 -2.11 9.97 17.31; H216 -3.21 9.05 18.36; H217 -2.29 7.96 20.43; H218 -0.55 7.74 20.64; H219 -1.27 9.34 20.86; C220 0.87 2.01 18.60; C221 -0.57 2.46 18.84; C222 -1.52 1.37 18.36; C223 -0.82 2.73 20.32; O224 -0.79 3.65 18.06; H225 1.13 1.15 19.22; H226 0.98 1.73 17.55; H227 1.57 2.82 18.81; H228 -1.31 1.14 17.32; H229 -2.55 1.71 18.45; H230 -1.39 0.47 18.95; H231 -0.62 1.83 20.91; H232 -0.19 3.54 20.70; H233 -1.87 3.01 20.48; C234 -4.16 5.32 21.28; C235 -3.98 5.34 19.76; C236 -4.73 6.52 19.15; C237 -4.49 4.03 19.15; O238 -2.60 5.47 19.49; H239 -5.21 5.22 21.55; H240 -3.61 4.48 21.71; H241 -3.77 6.24 21.71; H242 -5.80 6.43 19.32; H243 -4.55 6.55 18.07; H244 -4.38 7.46 19.58; H245 -5.55 3.90 19.35; H246 -3.95 3.18 19.56; H247 -4.34 4.04 18.06", "the surface after the step": "Ti115 0.36 4.55 14.26; Ti116 -0.01 7.57 14.29; Ti117 -2.41 5.75 14.25; Ti119 -2.68 8.70 14.38; Ti132 -0.36 10.43 14.38; N134 -0.72 5.89 15.44; N135 -1.02 8.88 15.29; N146 -0.37 3.02 15.44; N149 -3.03 4.15 15.44; H153 -0.45 6.49 16.22; Hf191 -1.37 4.35 17.06; C192 0.67 5.36 20.36; C193 0.85 5.87 18.94; C194 2.34 5.95 18.61; C195 0.20 7.25 18.80; O196 0.23 4.97 18.04; H197 1.16 6.02 21.08; H198 -0.39 5.30 20.61; H199 1.11 4.36 20.46; H200 2.79 4.95 18.68; H201 2.86 6.61 19.30; H202 2.50 6.32 17.59; H203 0.33 7.66 17.80; H204 0.64 7.96 19.51; H205 -0.87 7.18 18.99; C220 0.34 1.53 18.81; C221 -1.18 1.67 18.94; C222 -1.86 0.34 18.64; C223 -1.53 2.12 20.36; O224 -1.64 2.64 18.02; H225 0.74 0.83 19.55; H226 0.61 1.16 17.82; H227 0.82 2.51 18.95; H228 -1.62 0.00 17.63; H229 -2.95 0.45 18.72; H230 -1.55 -0.43 19.35; H231 -1.20 1.38 21.10; H232 -1.04 3.07 20.58; H233 -2.61 2.25 20.46; C234 -3.22 5.64 20.36; C235 -3.79 5.54 18.94; C236 -4.58 6.81 18.63; C237 -4.68 4.31 18.83; O238 -2.72 5.43 18.03; H239 -4.02 5.73 21.10; H240 -2.64 4.74 20.59; H241 -2.57 6.51 20.45; H242 -5.40 6.95 19.34; H243 -5.01 6.76 17.62; H244 -3.93 7.68 18.67; H245 -5.49 4.33 19.57; H246 -4.09 3.40 18.99; H247 -5.13 4.24 17.84"}, "notes_on_the_results": {"doubts": ["N135–H154 parted between intermediate 1 and the path's end, where no saddle was located, so the saddles given are those of other parts of the step."]}}], "rates": {"about": "Rates are by transition-state theory, from each named method's energies on r²SCAN+rVV10's structures, with a value for each temperature. The spread is the range of the methods' logarithms. rev-vdW-DF2 and optB88-vdW are close kin, so their agreement shows little. Gases are ideal, with their translation, rigid rotation, symmetry number and spin. Calculated vibrations are r²SCAN+rVV10's harmonic ones, of the whole molecule and of the surface's light atoms that it engages. A small imaginary one counts as real, and any under 50 cm⁻¹ is raised to that. Every site is taken to cover 0.2 nm², to match the calculated one, to ignore its neighbours and to trap each molecule that strikes it while it's empty. Desorption follows from that by detailed balance. “At once” marks a constant over kT/h, about 10¹³ s⁻¹, where this theory fails and no spread is given. A reaction's rate is how fast an unreacted site is converted for good, if that were its only reaction. A product can fall back until its by-product leaves, or until a further step uses it up, which is assumed to take a second. Only the time that a site spends unreacted is counted, so a rate can exceed that step's. The rate includes the wait for a molecule, so it can't exceed the collisions, and methods that all reach that limit may still differ on the barrier. Tunnelling, other conformers and a weakly bound molecule's free gliding are left out, so the spread isn't the whole error. These are single steps on an ideal face, and not rates of growth.", "celsius": [150, 250, 350, 450], "gas_pressure_Pa": 10, "log10_collisions_with_a_site_per_second": [4.1, 4.0, 4.0, 4.0], "the_whole_molecule": {"vibrations": "calculated", "entropy_of_adsorption_J_per_mol_K_at_250_C_and_1_bar": -232, "desorption": {"log10_prefactor_per_second_at_250_C": 19.9, "arrhenius_activation_energy_eV_at_250_C": {"r²SCAN+rVV10": 0.96, "rev-vdW-DF2": 0.77, "optB88-vdW": 1.18}, "log10_rate_constant_per_second": {"r²SCAN+rVV10": [8.4, 10.6, 12.1, 13.1], "rev-vdW-DF2": [10.7, 12.5, "at once", "at once"], "optB88-vdW": [5.8, 8.5, 10.3, 11.6], "spread": [4.9, 4.0, null, null]}}, "log10_share_of_sites_taken_if_it_did_not_react": {"r²SCAN+rVV10": [-4.3, -6.6, -8.1, -9.2], "rev-vdW-DF2": [-6.6, -8.4, -9.7, -10.5], "optB88-vdW": [-1.7, -4.5, -6.4, -7.7], "spread": [4.9, 3.9, 3.3, 2.8]}}, "reactions": [{"equation": "N–H* + Hf(OtBu)₄ → N–Hf(OtBu)₃* + tBuOH", "vibrations": "calculated", "over_its_transition_state_from_the_bound_molecule": {"log10_prefactor_per_second_at_250_C": 10.2, "arrhenius_activation_energy_eV_at_250_C": {"r²SCAN+rVV10": 0.81, "rev-vdW-DF2": 0.93, "optB88-vdW": 0.83}, "log10_rate_constant_per_second": {"r²SCAN+rVV10": [0.6, 2.4, 3.7, 4.6], "rev-vdW-DF2": [-0.8, 1.3, 2.8, 3.8], "optB88-vdW": [0.4, 2.3, 3.5, 4.5], "spread": [1.4, 1.1, 0.9, 0.8]}}, "log10_reverse_rate_constant_per_second": {"r²SCAN+rVV10": [8.1, 9.2, 10.0, 10.6], "rev-vdW-DF2": [8.9, 9.9, 10.5, 11.0], "optB88-vdW": [8.8, 9.7, 10.4, 10.9], "spread": [0.8, 0.7, 0.5, 0.4]}, "log10_chance_that_a_colliding_molecule_reacts_before_it_leaves": {"r²SCAN+rVV10": [-7.8, -8.2, -8.4, -8.5], "rev-vdW-DF2": [-11.5, -11.1, -10.9, -10.7], "optB88-vdW": [-5.4, -6.3, -6.8, -7.2], "spread": [6.1, 4.8, 4.1, 3.5]}, "log10_rate_per_site_per_second": {"r²SCAN+rVV10": [-3.7, -4.2, -4.4, -4.6], "rev-vdW-DF2": [-7.4, -7.1, -6.9, -6.7], "optB88-vdW": [-1.4, -2.2, -2.8, -3.2], "spread": [6.0, 4.9, 4.1, 3.5]}}]}, "run_times": ["placing of the adsorbate's starts, by geometry alone: 26 s on 4 vCPUs (Intel Xeon).", "relaxations with a learned potential, and not DFT, 2 runs (247 atoms): 5 to 65 s each on one shared H100.", "anneals by molecular dynamics, and relaxations with a learned potential, and not DFT, 2 runs (232 to 247 atoms): 44 to 58 s each on one shared H100.", "search for poses with the learned potential PET-MAD-S 1.6.0 and D3 (247 atoms): 3,448 s on 16 vCPUs (Intel Xeon).", "r²SCAN+rVV10 relaxation, with the learned potential PET-MAD choosing the steps, 12 runs (190 to 247 atoms): 247 to 4,438 s each on 32 vCPUs (AMD EPYC, Intel Xeon).", "r²SCAN+rVV10 single point, with a search for lower electronic states, 11 runs (190 to 247 atoms): 958 to 4,982 s each on 32 vCPUs (AMD EPYC, Intel Xeon).", "r²SCAN+rVV10 relaxation of a molecule in the DFT code, with the learned potential PET-MAD choosing the steps (57 atoms): 172 s on 16 vCPUs (AMD EPYC).", "r²SCAN+rVV10 single point of a molecule in the DFT code, with a search for lower electronic states (57 atoms): 72 s on 16 vCPUs (AMD EPYC).", "search for the step's paths with the learned potential PET-MAD and D3(BJ) (247 atoms): 15,544 s on 16 vCPUs (AMD EPYC).", "r²SCAN+rVV10 search for saddles and their ends in the DFT code, with the learned potential PET-MAD choosing the steps (247 atoms): 23,433 s on 32 vCPUs (Intel Xeon).", "r²SCAN+rVV10 relaxation of a molecule in the DFT code, with the learned potential PET-MAD choosing the steps (15 atoms): 61 s on 8 vCPUs (Intel Xeon).", "r²SCAN+rVV10 single point of a molecule in the DFT code, with a search for lower electronic states (15 atoms): 37 s on 8 vCPUs (Intel Xeon).", "rev-vdW-DF2 single point of a molecule in the DFT code, with a search for lower electronic states (57 atoms): 38 s on 16 vCPUs (AMD EPYC).", "optB88-vdW single point of a molecule in the DFT code, with a search for lower electronic states (57 atoms): 37 s on 16 vCPUs (AMD EPYC).", "RPBE single point of a molecule in the DFT code, with a search for lower electronic states (57 atoms): 27 s on 16 vCPUs (AMD EPYC).", "rev-vdW-DF2 single point of a molecule in the DFT code, with a search for lower electronic states (15 atoms): 162 s on 8 vCPUs (Intel Xeon).", "optB88-vdW single point of a molecule in the DFT code, with a search for lower electronic states (15 atoms): 166 s on 8 vCPUs (Intel Xeon).", "RPBE single point of a molecule in the DFT code, with a search for lower electronic states (15 atoms): 15 s on 8 vCPUs (AMD EPYC).", "rev-vdW-DF2 single point, with a search for lower electronic states, 3 runs (190 to 247 atoms): 648 to 1,495 s each on 32 vCPUs (AMD EPYC, Intel Xeon).", "optB88-vdW single point, with a search for lower electronic states, 3 runs (190 to 247 atoms): 581 to 821 s each on 32 vCPUs (AMD EPYC, Intel Xeon).", "RPBE single point, with a search for lower electronic states, 3 runs (190 to 247 atoms): 579 to 601 s each on 32 vCPUs (AMD EPYC).", "rev-vdW-DF2 single points on 5 structures in the DFT code, with a search for lower electronic states (247 atoms): 3,347 s on 32 vCPUs (AMD EPYC).", "optB88-vdW single points on 5 structures in the DFT code, with a search for lower electronic states (247 atoms): 12,919 s on 32 vCPUs (Intel Xeon).", "RPBE single points on 5 structures in the DFT code, with a search for lower electronic states (247 atoms): 14,758 s on 32 vCPUs (Intel Xeon).", "r²SCAN+rVV10 force constants by finite differences in the DFT code, 22 runs (190 to 247 atoms): 1,757 to 24,592 s each on 32 vCPUs (AMD EPYC, Intel Xeon).", "r²SCAN+rVV10 force constants by finite differences in the DFT code, 2 runs (57 atoms): 1,674 to 1,790 s each on 16 vCPUs (AMD EPYC).", "r²SCAN+rVV10 force constants by finite differences in the DFT code (15 atoms): 754 s on 8 vCPUs (Intel Xeon)."]}